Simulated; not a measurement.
{"material": "Ag on AlN(10-10)", "family": "contacts to nitride semiconductors", "design": {"semiconductor": "AlN", "face": "(10-10)", "contact": "Ag"}, "name": "Ag on AlN(10-10)", "semiconductor": "AlN", "semiconductor_face": "(10-10)", "contact": "Ag", "contact_structure": "fcc", "contact_space_group": "Fm-3m", "spin": "none, so any magnetic order is left out", "terminating_element": null, "segregated_element": null, "method": "Periodic cells of alternating semiconductor and contact, each with two interfaces and its own orientation of the contact, which takes the strain. The learned potential PET-MAD chose each cell's endings and arrangement. Our DFT code then relaxed all but the semiconductor's middle in r²SCAN (PAW, 480 eV). A barrier joins r²SCAN's Fermi level to the bulk's HSE06 band edges through the electrostatic potential in that middle, with spin–orbit coupling in the valence edge. It and the interface energy are means of the cell's two interfaces. The interface energy is against the bulk semiconductor and the strained contact, whose strain energy is the learned potential's, at the chemical potentials given, which are in the middle of any range that is left free, and against the pure element for any added atoms. That with no reservoir has each cell at the potentials that favour it least, of those that the two crystals allow. A relaxation has settled once its forces are under 0.12 eV/Å and the next step promises under 0.03 eV, or once they are under 0.35 eV/Å and two steps have gained under 0.03 eV.", "check_against_measurements": {"summary": "This method failed its comparison with measurements on such contacts. Against published electron barriers of 13 contacts on GaN and AlN, it was 1.16 eV off (root mean square), though studies of n-type and p-type layers differ by more than that among themselves. Within one study, the difference between two contacts was 1.00 eV off, which is worse than the 0.42 eV of predicting none. AlGaN₂, BN, most compounds and interface energies are unchecked. That comparison came before the search was made to favour stoichiometric faces, and a rerun of most of its cases was still worse than predicting none. The calculated gaps of GaN and AlN are 3.15 and 5.61 eV, against a measured 3.43 (Liu et al., MRS Proceedings) and 6.02 (Physical Review B 82, 075208, 2010). So these values are this method's, and aren't known to be a real contact's.", "properties": {}}, "notes": ["with one cell, the barrier is that of the arrangement found, and another search could give a different one", "every interface is clean and at 0 K; the search lets the outer 3 to 4 Å of each crystal mix, which for a reactive metal can take up most or all of the contact, as that may be only 11 Å thick", "the search is short and can miss the lowest arrangement, and the barriers have no image lowering or band bending", "the k-mesh is shifted to leave out the zone's centre, so states at a band's very edge aren't sampled; a negative barrier means that the Fermi level lies in the band, and its size is rough", "VASP supplied the band edges' small steps from the k-mesh to the true extrema, and the spin–orbit shift", "in choosing the cells, any more or less N than a stoichiometric face has was priced at whichever end of the semiconductor's range of chemical potentials favours it least"], "electron_barrier_eV": 2.98, "hole_barrier_eV": 2.63, "hse06_band_gap_eV": 5.61, "interface_energy_J_per_m2": 2.08, "interface_energy_with_no_reservoir_J_per_m2": 2.08, "values_are": "means over the cells", "cells_without_a_result": 0, "barrier_standard_error_eV": 0.27, "barrier_standard_error_is": "from the 0.27 eV by which such a contact's cells usually scatter", "chemical_potentials_against_the_elements_eV": {"Al": -1.63, "N": -1.63, "Ag": 0.0}, "cells": [{"contact_face": "(111)", "contact_strains_percent": [7.0, -1.1], "area_angstrom2": 30.9, "formula": "Ag24Al36N36", "electron_barrier_eV": 2.98, "hole_barrier_eV": 2.63, "interface_energy_J_per_m2": 2.08, "k_mesh": [6, 6, 1], "largest_force_eV_per_angstrom": 0.106, "relaxation_settled": true, "thickest_mixed_layer_angstrom": 0.0, "contact_atoms": 24, "contact_atoms_over_3.6_angstrom_from_the_semiconductors": 16, "structure_from_the_learned_potential": {"lattice_angstrom": [[3.106, 4.974, 0.0], [-3.106, 4.974, 0.0], [1.555, 1.291, 38.51]], "species": ["Ag", "Ag", "Ag", "Ag", "Ag", "Ag", "Ag", "Ag", "Al", "Al", "N", "N", "N", "N", "Al", "Al", "Al", "Al", "N", "N", "N", "N", "Al", "Al", "Al", "N", "Al", "N", "Al", "N", "Al", "N", "Al", "N", "Al", "N", "Al", "N", "Al", "N", "Al", "N", "Al", "N", "Al", "N", "Al", "N", "Al", "N", "Al", "N", "Al", "N", "Al", "N", "Al", "N", "Al", "N", "Al", "N", "Al", "N", "Al", "Al", "N", "N", "N", "N", "Al", "Al", "Al", "Al", "N", "N", "N", "N", "Al", "Al", "Ag", "Ag", "Ag", "Ag", "Ag", "Ag", "Ag", "Ag", "Ag", "Ag", "Ag", "Ag", "Ag", "Ag", "Ag", "Ag"], "cartesian_positions_angstrom": [[-0.004, 1.099, -15.786], [-0.004, 6.072, -15.786], [1.55, 3.537, -15.744], [-1.556, 3.537, -15.743], [1.548, 5.335, -13.53], [-1.559, 5.335, -13.53], [-0.005, 7.772, -13.39], [-0.005, 2.799, -13.39], [-0.002, 9.91, -11.132], [-0.002, 4.936, -11.132], [-0.002, 8.082, -11.138], [-0.002, 3.109, -11.138], [1.55, 5.591, -10.333], [-1.555, 5.591, -10.333], [-1.555, 7.483, -10.335], [1.551, 7.483, -10.335], [1.552, 4.974, -8.496], [-1.554, 4.974, -8.496], [1.552, 3.083, -8.518], [-1.554, 3.083, -8.518], [-0.001, 0.601, -7.627], [-0.001, 5.574, -7.627], [-0.001, 2.501, -7.621], [-0.001, 7.475, -7.621], [0.0, 4.986, -5.82], [-0.0, 3.088, -5.829], [0.0, 0.012, -5.82], [-0.0, 8.062, -5.829], [-1.553, 2.501, -4.931], [1.553, 5.576, -4.931], [1.553, 2.501, -4.931], [-1.553, 5.576, -4.931], [1.553, 4.988, -3.138], [1.553, 3.089, -3.138], [-1.553, 4.988, -3.138], [-1.553, 3.089, -3.138], [0.0, 2.501, -2.242], [0.0, 0.602, -2.242], [0.0, 7.475, -2.242], [0.0, 5.576, -2.242], [0.0, 0.014, -0.448], [0.0, 8.062, -0.448], [0.0, 4.988, -0.448], [0.0, 3.089, -0.448], [1.553, 2.501, 0.448], [-1.553, 5.576, 0.448], [-1.553, 2.501, 0.448], [1.553, 5.576, 0.448], [-1.553, 4.988, 2.242], [-1.553, 3.089, 2.242], [1.553, 4.988, 2.242], [1.553, 3.089, 2.242], [0.0, 7.475, 3.138], [0.0, 5.576, 3.138], [0.0, 2.501, 3.138], [0.0, 0.602, 3.138], [0.0, 4.988, 4.931], [0.0, 3.089, 4.931], [0.0, 0.014, 4.931], [0.0, 8.062, 4.931], [-1.553, 2.5, 5.82], [1.553, 5.576, 5.829], [1.553, 2.5, 5.82], [-1.553, 5.576, 5.829], [-1.552, 4.991, 7.622], [1.554, 4.99, 7.622], [1.554, 3.09, 7.627], [-1.552, 3.09, 7.627], [0.0, 0.6, 8.518], [0.0, 5.573, 8.518], [0.002, 2.491, 8.496], [0.002, 7.464, 8.496], [0.001, 9.975, 10.336], [0.001, 5.001, 10.336], [0.002, 3.109, 10.332], [0.002, 8.083, 10.332], [-1.552, 5.6, 11.141], [1.554, 5.6, 11.141], [1.554, 7.428, 11.131], [-1.552, 7.428, 11.131], [-1.559, 5.279, 13.391], [1.547, 5.28, 13.391], [-0.006, 2.822, 13.532], [-0.008, 7.795, 13.532], [-0.003, 4.615, 15.746], [-0.003, 9.588, 15.746], [1.549, 7.053, 15.79], [-1.558, 7.053, 15.79], [-0.004, 1.366, 18.108], [-1.556, 3.862, 18.076], [1.55, 3.862, 18.076], [-0.004, 6.34, 18.108], [1.55, 5.588, 20.438], [-0.003, 8.081, 20.404], [-0.003, 3.108, 20.404], [-1.556, 5.588, 20.438]]}, "structure_relaxed_in_r2scan": {"lattice_angstrom": [[3.106, 4.974, 0.0], [-3.106, 4.974, 0.0], [1.552, 1.303, 38.406]], "species": ["Ag", "Ag", "Ag", "Ag", "Ag", "Ag", "Ag", "Ag", "Al", "Al", "N", "N", "N", "N", "Al", "Al", "Al", "Al", "N", "N", "N", "N", "Al", "Al", "Al", "N", "Al", "N", "Al", "N", "Al", "N", "Al", "N", "Al", "N", "Al", "N", "Al", "N", "Al", "N", "Al", "N", "Al", "N", "Al", "N", "Al", "N", "Al", "N", "Al", "N", "Al", "N", "Al", "N", "Al", "N", "Al", "N", "Al", "N", "Al", "Al", "N", "N", "N", "N", "Al", "Al", "Al", "Al", "N", "N", "N", "N", "Al", "Al", "Ag", "Ag", "Ag", "Ag", "Ag", "Ag", "Ag", "Ag", "Ag", "Ag", "Ag", "Ag", "Ag", "Ag", "Ag", "Ag"], "cartesian_positions_angstrom": [[-0.002, 1.122, -15.767], [-0.002, 6.096, -15.767], [1.551, 3.562, -15.719], [-1.555, 3.562, -15.719], [1.551, 5.378, -13.525], [-1.555, 5.378, -13.525], [-0.002, 7.812, -13.374], [-0.002, 2.839, -13.374], [-0.0, 9.915, -11.142], [-0.0, 4.942, -11.142], [-0.0, 8.093, -11.119], [-0.0, 3.119, -11.119], [1.553, 5.593, -10.328], [-1.553, 5.593, -10.328], [-1.553, 7.486, -10.334], [1.553, 7.486, -10.334], [1.553, 4.973, -8.508], [-1.553, 4.973, -8.508], [1.553, 3.083, -8.511], [-1.553, 3.083, -8.511], [-0.0, 0.598, -7.629], [-0.0, 5.572, -7.629], [-0.0, 2.5, -7.624], [-0.0, 7.474, -7.624], [-0.0, 4.985, -5.826], [-0.0, 3.087, -5.829], [-0.0, 0.011, -5.826], [-0.0, 8.061, -5.829], [-1.553, 2.501, -4.931], [1.553, 5.576, -4.931], [1.553, 2.501, -4.931], [-1.553, 5.576, -4.931], [1.553, 4.988, -3.138], [1.553, 3.089, -3.138], [-1.553, 4.988, -3.138], [-1.553, 3.089, -3.138], [0.0, 2.501, -2.242], [0.0, 0.602, -2.242], [0.0, 7.475, -2.242], [0.0, 5.576, -2.242], [0.0, 0.014, -0.448], [0.0, 8.062, -0.448], [0.0, 4.988, -0.448], [0.0, 3.089, -0.448], [1.553, 2.501, 0.448], [-1.553, 5.576, 0.448], [-1.553, 2.501, 0.448], [1.553, 5.576, 0.448], [-1.553, 4.988, 2.242], [-1.553, 3.089, 2.242], [1.553, 4.988, 2.242], [1.553, 3.089, 2.242], [0.0, 7.475, 3.138], [0.0, 5.576, 3.138], [0.0, 2.501, 3.138], [0.0, 0.602, 3.138], [0.0, 4.988, 4.931], [0.0, 3.089, 4.931], [0.0, 0.014, 4.931], [0.0, 8.062, 4.931], [-1.553, 2.499, 5.826], [1.553, 5.574, 5.829], [1.553, 2.499, 5.826], [-1.553, 5.574, 5.829], [-1.553, 4.989, 7.625], [1.553, 4.989, 7.625], [1.553, 3.087, 7.629], [-1.553, 3.087, 7.629], [-0.0, 0.598, 8.513], [-0.0, 5.572, 8.513], [-0.0, 2.489, 8.509], [-0.0, 7.462, 8.509], [-0.0, 9.976, 10.336], [-0.0, 5.003, 10.336], [-0.0, 3.109, 10.329], [-0.0, 8.083, 10.329], [-1.553, 5.609, 11.123], [1.553, 5.609, 11.123], [1.553, 7.432, 11.144], [-1.553, 7.432, 11.144], [-1.555, 5.303, 13.379], [1.551, 5.304, 13.379], [-0.002, 2.83, 13.539], [-0.003, 7.803, 13.539], [-0.002, 4.626, 15.73], [-0.003, 9.6, 15.73], [1.55, 7.067, 15.783], [-1.556, 7.066, 15.783], [-0.003, 1.376, 18.073], [-1.556, 3.866, 18.043], [1.55, 3.866, 18.043], [-0.003, 6.349, 18.073], [1.55, 5.619, 20.38], [-0.003, 8.107, 20.348], [-0.003, 3.133, 20.348], [-1.556, 5.619, 20.38]]}}], "run_times": ["structure search with the learned potential PET-MAD (96 atoms): 398 s on 16 vCPUs (AMD EPYC).", "r²SCAN relaxation in our DFT code (96 atoms): 166 s on 16 vCPUs (Intel Xeon).", "r²SCAN single point in our DFT code (96 atoms): 247 s on 16 vCPUs (Intel Xeon)."]}